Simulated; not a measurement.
{"formula": "BiSe", "space_group": "P-3m1", "property": "core-level shift in X-ray photoemission", "of": {"line": "Bi 4f", "reference": "bismuth, in space group 166"}, "method": {"name": "r²SCAN without spin–orbit coupling, with a core electron lifted to the Fermi level on one atom in a supercell of 108 atoms, and the valence electrons relaxed (ΔSCF). Our own script subtracts the reference crystal's result", "program": "VASP 6.6.1", "known_error": "In our tests on 43 lines of metals it missed the measured shifts by 0.3 eV on average, and Pd's and Pt's in intermetallics were about 0.6 too high."}, "notes": ["The sites of Bi are numbered as the structure lists them, and a value without a site is the mean over its atoms.", "A positive shift is a higher binding energy than the reference's. The initial-state part is from the level's depth in the ground state, and the screening part is positive where the hole is screened less well than in the reference. Satellites, vibrations and surfaces are left out.", "The level's depth is from the crystal's own cell, and the screening part from two runs of the supercell with the same settings, with the hole and without. There the hole's atom is a species of its own, and the others may have softer PAW files.", "The reference was calculated at its measured structure."], "caution": "Some of these results are doubtful; see the notes after them.", "structure": {"cell": {"a": 4.211, "c": 23.486}, "sites": [["Bi", "2c", 0, 0, 0.1227], ["Bi", "2d", "1/3", "2/3", 0.2838], ["Bi", "2d", "1/3", "2/3", 0.5375], ["Se", "2c", 0, 0, 0.3495], ["Se", "2d", "1/3", "2/3", 0.0585], ["Se", "2d", "1/3", "2/3", 0.7958]], "relaxed_in": "r²SCAN+rVV10", "starting_structure": "a calculated one from the Materials Project"}, "values": {"binding_energy_from_the_fermi_level_eV": 157.68, "binding_energy_shift_eV": 0.68, "initial_state_part_eV": 0.67, "screening_part_eV": 0.01, "binding_energy_from_the_fermi_level_by_site_eV": {"Bi1": 158.26, "Bi2": 158.19, "Bi3": 156.58}, "binding_energy_shift_by_site_eV": {"Bi1": 1.26, "Bi2": 1.19, "Bi3": -0.42}, "initial_state_part_by_site_eV": {"Bi1": 1.19, "Bi2": 1.16, "Bi3": -0.34}, "screening_part_by_site_eV": {"Bi1": 0.07, "Bi2": 0.03, "Bi3": -0.08}, "counted_from": "the Fermi level", "reference_counted_from": "the Fermi level"}, "ground_state": {"method": "r²SCAN+rVV10", "program": "our DFT code", "energy_above_hull_meV_per_atom": 5, "magnetic_order": "none"}, "notes_on_the_results": {"notes": ["In the supercell of the reference, bismuth, the hole raises the Fermi level by 0.3 eV, so these energies may all be too low by up to that much.", "The remaining notes are on the crystal's structure and ground state.", "Learned potentials relaxed some other structures of this formula and put them higher, and DFT didn't calculate them, so one may still be lower.", "The ground state's bands, in r²SCAN+rVV10, touch or overlap only slightly, and that functional can close a real gap."]}, "run_times": {"this_property": ["VASP, r²SCAN ground state with its core levels, 2 runs: 60 s (2 atoms, 15×15×15 k-mesh) and 3.4 min (12 atoms, 288 k-points) on 16 vCPUs.", "VASP, r²SCAN ΔSCF core-level binding energy from a ground state and a core-hole run, 4 runs: from 3.5 min (32 atoms, 3×3×3 k-mesh) to 66 min (108 atoms, 9 k-points) on 16 vCPUs, summing to 1.9 h.", "Together these used 32 vCPU-hours.", "Its runs, timed or not, include those on its reference."]}}